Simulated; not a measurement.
{"formula": "NdYb3S6", "space_group": "P2_1/m", "property": "magnetic ground state among collinear orders", "method": {"name": "r²SCAN+rVV10", "program": "our DFT code", "known_error": "On compounds of Ce, Yb and the actinides in our tests, it told rightly whether a magnet has a net moment or is an antiferromagnet in 29 of 41, and gave moments to 30 of 43 that have no magnetic order."}, "notes": ["The moments are spins alone, and a site's is that within a sphere whose radius is about 0.4 of its atom's shortest bond.", "A label such as Yb1 counts that element's sites, in the structure's order.", "Nd is calculated as trivalent, with its 4f electrons held in the core, so their moment and levels are left out. Its PAW file is pslibrary's, regenerated with an added f projector that was set by agreement with VASP.", "r²SCAN binds trivalent Yb too weakly, by about 0.6 eV for each Yb atom beyond its usual error, and divalent YbCl₂ by 0.4, in our tests against measurement. It also puts Yb's filled 4f levels too high, which narrows the gap of a compound of divalent Yb or closes it.", "r²SCAN+rVV10 can give a metal moments that are too large, or that the real one lacks, and can choose the wrong order."], "caution": "Some of these results are doubtful; see the notes after them.", "values": {"magnetic_order_without_the_4f_moments_of_Nd": "antiferromagnetic", "kind_of_order_is_decided_in_this_method": true, "net_moment_without_the_4f_moments_of_Nd_μB_per_formula_unit": 0.0, "site_moments_without_the_4f_moments_of_Nd_μB": {"Yb1": [0.74, -0.74], "Yb2": [0.72, -0.72], "Yb3": [0.73, -0.73], "S1": [0.04, -0.04], "S2": [0.04, -0.04], "S5": [0.03, -0.03], "S6": [0.03, -0.03]}, "list_of_orders": [{"order": "spins opposed in 3/4 of the Yb3–Yb3 pairs at 3.95 Å, half of the Yb1–Yb2 pairs at 4.08 Å, all of the Yb2–Yb3 pairs at 4.78 Å and all of the Yb1–Yb2 pairs at 5.17 Å", "energy_meV_per_magnetic_atom": -7.6}, {"order": "spins opposed in 3/4 of the Yb3–Yb3 pairs at 3.95 Å, half of the Yb1–Yb2 pairs at 4.08 Å, none of the Yb2–Yb3 pairs at 4.78 Å and all of the Yb1–Yb2 pairs at 5.17 Å", "energy_meV_per_magnetic_atom": -7.5}, {"order": "spins opposed in 3/4 of the Yb3–Yb3 pairs at 3.95 Å, half of the Yb1–Yb2 pairs at 4.08 Å, all of the Yb2–Yb3 pairs at 4.78 Å and none of the Yb1–Yb2 pairs at 5.17 Å", "energy_meV_per_magnetic_atom": -5.5}, {"order": "spins opposed in none of the Yb3–Yb3 pairs at 3.95 Å, all of the Yb1–Yb2 pairs at 4.08 Å, none of the Yb2–Yb3 pairs at 4.78 Å and all of the Yb1–Yb2 pairs at 5.17 Å", "energy_meV_per_magnetic_atom": 0}]}, "structure": {"cell": {"a": 11.199, "b": 3.951, "c": 10.828, "beta": 108.45}, "sites": [["Nd", "2e", 0.1985, 0.25, 0.0526], ["Yb", "2e", 0.0015, 0.25, 0.685], ["Yb", "2e", 0.3339, 0.25, 0.4457], ["Yb", "2e", 0.5854, 0.25, 0.1615], ["S", "2e", 0.1079, 0.25, 0.4752], ["S", "2e", 0.2528, 0.25, 0.8025], ["S", "2e", 0.5544, 0.25, 0.393], ["S", "2e", 0.595, 0.25, 0.9173], ["S", "2e", 0.7704, 0.25, 0.7326], ["S", "2e", 0.9607, 0.25, 0.1158]], "relaxed_in": "r²SCAN+rVV10", "starting_structure": "a calculated one from the Materials Project"}, "ground_state": {"method": "r²SCAN+rVV10", "program": "our DFT code", "energy_above_hull_meV_per_atom": 53}, "notes_on_the_results": {"notes": ["By their coarse meshes of k-points, the list's energies can be several meV off.", "The crystal's relaxation moved far from the starting structure.", "Spins are opposed in half of the Yb3–Yb3 pairs at 3.95 Å and in none of the Yb1–Yb1 pairs at 3.95 Å. The spins form (001) layers 1.1 to 3.3 Å apart, three up and three down.", "No state is clearly lower than this one, of those found from 51 collinear starts. The list's distances and energies, per Yb, are from rougher runs with fewer k-points, on the structure relaxed from parallel spins. The order that ends lowest has half of Yb3–Yb3 at 3.95 Å, none of Yb1–Yb2 at 4.08 Å, none of Yb2–Yb3 at 4.78 Å and all of Yb1–Yb2 at 5.17 Å opposed. With the full k-points, and relaxed only where that promised a gain, this state lies 7.8 meV per Yb below the state that parallel spins led to. Relaxing this order promised next to no gain, so its structure is the one to which the parallel start relaxed. Some spins of a parallel start turned over by themselves, so there is no relaxed parallel state to compare with. One of the rougher runs did end with its spins parallel, at +1.2 on the list's scale. The list leaves out further states, from −5.4 up.", "A further run with spin–orbit coupling didn't finish.", "With an open 4f shell on Yb, the crystal may really have a gap: in our tests r²SCAN left none in NaYbS₂, to which HSE06 gave 2.2 eV."]}}